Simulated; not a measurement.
{"conductor": "Ru (hcp)", "boundary": "Σ7 (0001) twist boundary", "disorientation_deg": 21.8, "guest": "Ta", "series": ["The resistance that guests add to the Σ7 (0001) twist boundary of Ru (hcp)", "The resistance that Ta adds to conductors' grain boundaries"], "method": "Landauer transmission at zero bias between two semi-infinite perfect crystals, from plane-wave PAW DFT in our DFT code, in r²SCAN, PBEsol and LAK (the meta-GGA of Lebeda, Aschebrock and Kümmel), all on one structure. The junction's potential comes from a slab of 161 atoms, with about 15 Å or more of each crystal, k-points that span 38 Å or more, a Gaussian smearing of 0.1 eV and no search for lower electronic states. Each crystal's potential comes from a bulk run of its own. The plane waves fade out smoothly around 450 eV in r²SCAN, 360 eV in PBEsol and 570 eV in LAK. The conductance per area, G, is averaged over the electrons' energies at 300 K, with the atoms at rest, and is summed over 690 inequivalent k-points in r²SCAN, which the program refined. With G₁ and G₂ the perfect crystals' ballistic conductances, the specific resistance is 1/G − (1/G₁ + 1/G₂)/2, a formula that takes the arriving electrons' directions to be randomised. 1 fΩ m² is 10⁻¹⁵ Ω m². Those sizes and methods are of the cell with 2.26 guests per nm². The clean boundary has the same cutoffs, in its own repeat.", "structure_found_by": "The clean boundary is flat, ordered and at 0 K. 5,149 trials on interatomic potentials, ranked by the learned potential PET-MAD, proposed its forms. r²SCAN relaxed the best in a periodic bicrystal, whose boundaries are about 13 Å apart, and this is the lowest that ended soundly, or the simplest that ties with it. It was then set between two perfect crystals at r²SCAN's lattice, which were held at the offset of that bicrystal's grains, and r²SCAN relaxed the 17 Å between them again, in a slab with about 7 Å or more of each. At 0.75 guests per nm², a learned potential proposed the guest's sites, r²SCAN relaxed 6 of them, and the lowest sound one was taken. Each denser cell starts from that site in a smaller repeat, with no new search, so it needn't be the lowest form at its coverage, and whether it would form wasn't calculated. Every cell was relaxed as a bicrystal with guests at one of its two boundaries, whose grains could part and slide, and then between perfect crystals as the clean one was. The guests are an ordered array, and not a random one. The dilute guest had no moment over 0.1 μB, so no cell has spin.", "tests": "On 15 ordered grain boundaries in 11 conductors, 25 Å of each crystal in the slab changed the resistance by at most 0.5%. Relaxing a region about 10 Å thicker around each of those boundaries changed its resistance by at most 2%. As a second code, SIESTA with TBtrans repeated 200 of our smaller ordered boundaries in PBEsol, on the same structures and by the same formula. Of those, 95 had a guest, and 183 were drawn at random. It gave no result on 2 more. Our DFT code's whole resistance differed from SIESTA's by a median 1.3%, and by at most 20%. In seven null tests, in which the guest was the host's own atom in a shaken supercell, the resistance came within 1.5% of the clean boundary's, and our margin for a real change is twice that. Without the refined run, what the guests add in the main method moved by a median 0.2% of the clean boundary's resistance, and by at most 3%, in 51 cells of 19 cases. A null test at copper's coherent twin was then 3.6% off, so without that run the margin is 7% at a boundary that reflects under a tenth.", "lab_check": "We found no usable measurement of what a known amount of an impurity adds to a boundary's resistance. On elemental metals' clean boundaries this method missed its lab check, as in earlier studies, since real polycrystals resisted up to several times as much.", "the_dilute_site": {"about": "In r²SCAN, PBEsol and RPBE, on r²SCAN's structures, scaled to each method's lattice, at a fixed length and at 0 K. A negative energy favours the boundary over the guest's lowest site in the bulk. In 20 tests, twice the area moved such an energy by about 0.04 eV on average (3 to 6% of the mean size), and by 0.2 eV at most. The lab check above isn't of these energies.", "sort": "in place of Ru", "distance_from_the_boundary's_plane_A": 1.08, "segregation_energy_eV": {"r²SCAN": -0.34, "PBEsol": -0.35, "RPBE": -0.31}}, "by_coverage": [{"guests_per_nm2": 0.75, "guests'_spacing_along_their_rows_and_between_those_A": [12.4, 10.8], "doubts": ["Some of these results are doubtful; see the notes after them."], "results": {"r²SCAN": {"specific_resistance_fOhm_m2": 0.637, "conductance_per_fOhm_m2": 0.8127, "perfect_crystal's_ballistic_conductance_per_fOhm_m2": 1.69, "percent_of_channels_reflected": 51.8, "percent_that_must_reflect_for_want_of_a_channel_at_the_same_wavevector_of_this_cell": 2.0, "program's_estimate_of_the_k_sum's_error_in_the_conductance_percent": 0.8}, "PBEsol": {"specific_resistance_fOhm_m2": 0.635, "conductance_per_fOhm_m2": 0.8119, "perfect_crystal's_ballistic_conductance_per_fOhm_m2": 1.68, "percent_of_channels_reflected": 51.6, "percent_that_must_reflect_for_want_of_a_channel_at_the_same_wavevector_of_this_cell": 2.0, "program's_estimate_of_the_k_sum's_error_in_the_conductance_percent": 0.8}, "LAK": {"specific_resistance_fOhm_m2": 0.645, "conductance_per_fOhm_m2": 0.8097, "perfect_crystal's_ballistic_conductance_per_fOhm_m2": 1.69, "percent_of_channels_reflected": 52.2, "percent_that_must_reflect_for_want_of_a_channel_at_the_same_wavevector_of_this_cell": 2.5, "program's_estimate_of_the_k_sum's_error_in_the_conductance_percent": 0.7}}, "clean_boundary's_specific_resistance_fOhm_m2": {"r²SCAN": 0.627, "PBEsol": 0.625, "LAK": 0.633}, "added_resistance_fOhm_m2": {"r²SCAN": 0.01, "PBEsol": 0.01, "LAK": 0.011}, "added_as_percent_of_the_clean": {"r²SCAN": 2, "PBEsol": 2, "LAK": 2}, "agreement": "The change is within our margin of 3% in every method.", "in_r²SCAN": {"guest's_neighbours_within_1.25_times_its_shortest_bonds_A": {"Ru": [2.6, 2.68, 2.68, 2.69, 2.72, 2.72, 2.74, 2.75, 2.75, 2.76, 2.81, 3.16, 3.23]}, "widening_over_the_clean_boundary_A": 0.02, "grains'_slide_from_the_start_A": 0.15, "largest_change_in_a_distance_under_3.5_A_from_the_start_A": 0.11, "guest's_Bader_charge_e": 1.38}, "notes_on_the_results": {"doubts": ["In r²SCAN and PBEsol and LAK this cell or the clean one lacks the second, refined self-consistent run, so their difference is less sure."]}}, {"guests_per_nm2": 2.26, "guests'_spacing_along_their_rows_and_between_those_A": [7.2, 6.2], "doubts": ["Some of these results are doubtful; see the notes after them."], "results": {"r²SCAN": {"specific_resistance_fOhm_m2": 0.708, "conductance_per_fOhm_m2": 0.7689, "perfect_crystal's_ballistic_conductance_per_fOhm_m2": 1.69, "percent_of_channels_reflected": 54.4, "percent_that_must_reflect_for_want_of_a_channel_at_the_same_wavevector_of_this_cell": 4.0, "program's_estimate_of_the_k_sum's_error_in_the_conductance_percent": 0.6}, "PBEsol": {"specific_resistance_fOhm_m2": 0.703, "conductance_per_fOhm_m2": 0.7694, "perfect_crystal's_ballistic_conductance_per_fOhm_m2": 1.68, "percent_of_channels_reflected": 54.1, "percent_that_must_reflect_for_want_of_a_channel_at_the_same_wavevector_of_this_cell": 4.0, "program's_estimate_of_the_k_sum's_error_in_the_conductance_percent": 0.7}, "LAK": {"specific_resistance_fOhm_m2": 0.719, "conductance_per_fOhm_m2": 0.7639, "perfect_crystal's_ballistic_conductance_per_fOhm_m2": 1.69, "percent_of_channels_reflected": 54.9, "percent_that_must_reflect_for_want_of_a_channel_at_the_same_wavevector_of_this_cell": 4.0, "program's_estimate_of_the_k_sum's_error_in_the_conductance_percent": 0.7}}, "clean_boundary's_specific_resistance_fOhm_m2": {"r²SCAN": 0.627, "PBEsol": 0.625, "LAK": 0.633}, "added_resistance_fOhm_m2": {"r²SCAN": 0.08, "PBEsol": 0.078, "LAK": 0.086}, "added_as_percent_of_the_clean": {"r²SCAN": 13, "PBEsol": 13, "LAK": 14}, "agreement": "All 3 methods with a value have it raise the resistance, by 13% to 14%.", "in_r²SCAN": {"guest's_neighbours_within_1.25_times_its_shortest_bonds_A": {"Ru": [2.63, 2.66, 2.67, 2.68, 2.71, 2.72, 2.74, 2.75, 2.75, 2.76, 2.79, 3.17, 3.26]}, "widening_over_the_clean_boundary_A": 0.07, "grains'_slide_from_the_start_A": 0.36, "largest_change_in_a_distance_under_3.5_A_from_the_start_A": 1.23, "guest's_Bader_charge_e": 1.38}, "notes_on_the_results": {"doubts": ["From its start at the searched site the grains slid by 0.4 Å, and neighbours' distances changed by up to 1.2 Å. So the boundary has changed its form, and the added resistance includes that.", "In r²SCAN and PBEsol and LAK this cell or the clean one lacks the second, refined self-consistent run, so their difference is less sure."]}}], "the_boundary": {"about": "In r²SCAN, for the clean boundary in the periodic bicrystal. A bond joins atoms within 3.24 Å. An atom is disturbed if its neighbours lie, as a root mean square, over a tenth of the shortest bond from their places in either grain.", "lattice_constants_A": [2.704, 2.704, 4.262], "energy_J_m2": 1.159, "excess_volume_A3_per_A2": 0.14, "repeat's_area_A2": 44.3, "the_boundary's_plane_is": "no mirror or glide plane", "disturbed_atoms_per_nm2": 31.6, "net_bonds_missing_per_nm2": 6.8, "shortest_distances_A": {"bicrystal": {"Ru–Ru": 2.48}, "bulk": {"Ru–Ru": 2.64}}}, "structure_at_2.26_guests_per_nm2": {"guest's_place_among_the_atoms_between_counted_from_0": 27, "repeat_in_the_plane_A": [[6.1959, -3.5772, 0.0], [6.1959, 3.5772, 0.0]], "lower_crystal": {"fills_the_heights_below_A": 4.333, "vectors_A": [[2.6554, -0.511, 0.0], [-0.8851, 2.5551, 0.0], [0.0, 0.0, 4.2623]], "atoms_A": [["Ru", -2.938, 1.534, 5.398], ["Ru", -1.758, 0.512, 7.529]]}, "atoms_between_A": [["Ru", 9.454, 1.537, 5.41], ["Ru", 2.371, 0.513, 5.404], ["Ru", 7.681, -0.511, 5.396], ["Ru", 6.798, 2.041, 5.416], ["Ru", 5.912, -2.553, 5.403], ["Ru", 5.029, -0.002, 5.402], ["Ru", 10.338, -1.023, 5.398], ["Ru", 10.631, 0.521, 7.533], ["Ru", 5.32, 1.54, 7.536], ["Ru", 8.863, -1.54, 7.535], ["Ru", 0.906, -0.001, 7.54], ["Ru", 3.545, -0.517, 7.547], ["Ru", 7.982, 1.021, 7.546], ["Ru", 6.205, -1.017, 7.571], ["Ru", 10.322, -1.004, 9.644], ["Ru", 7.691, -0.526, 9.646], ["Ru", 5.924, -2.562, 9.654], ["Ru", 5.013, 0.006, 9.668], ["Ru", 2.387, 0.524, 9.669], ["Ru", 6.799, 2.03, 9.675], ["Ru", 9.464, 1.538, 9.694], ["Ru", 5.298, 1.579, 11.731], ["Ru", 0.969, -0.041, 11.741], ["Ru", 7.963, 1.02, 11.772], ["Ru", 10.653, 0.564, 11.787], ["Ru", 8.909, -1.523, 11.835], ["Ru", 3.533, -0.538, 11.85], ["Ta", 6.202, -1.001, 11.904], ["Ru", 10.124, -0.361, 14.124], ["Ru", 3.069, 0.742, 14.13], ["Ru", 7.584, -0.813, 14.133], ["Ru", 4.801, -1.366, 14.132], ["Ru", 5.767, 1.198, 14.14], ["Ru", 6.586, -3.344, 14.141], ["Ru", 8.405, 1.777, 14.147], ["Ru", 6.918, 2.248, 16.221], ["Ru", 4.267, 1.718, 16.224], ["Ru", 7.795, -2.361, 16.228], ["Ru", 8.693, 0.216, 16.238], ["Ru", 6.029, -0.324, 16.241], ["Ru", 5.14, -2.875, 16.265], ["Ru", 3.386, -0.818, 16.28], ["Ru", 7.51, -0.822, 18.353], ["Ru", 3.079, 0.709, 18.36], ["Ru", 10.162, -0.324, 18.366], ["Ru", 5.743, 1.214, 18.367], ["Ru", 4.855, -1.336, 18.367], ["Ru", 0.423, 0.198, 18.37], ["Ru", 8.393, 1.732, 18.369], ["Ru", 6.917, 2.241, 20.495], ["Ru", 5.147, -2.869, 20.503], ["Ru", 3.376, -0.824, 20.509], ["Ru", 7.803, -2.357, 20.503], ["Ru", 6.033, -0.314, 20.505], ["Ru", 4.26, 1.731, 20.499], ["Ru", 8.686, 0.196, 20.504]], "upper_crystal": {"fills_the_heights_above_A": 21.569, "vectors_A": [[2.6554, 0.511, 0.0], [-1.7702, 2.0441, 0.0], [0.0, 0.0, 4.2623]], "atoms_A": [["Ru", -5.476, 2.242, 20.504], ["Ru", -4.001, 1.731, 22.635]]}}, "run_times": ["r²SCAN relaxation between two leads, in our DFT code (105 atoms): 12 s on one H200.", "r²SCAN relaxation of a bicrystal and its third vector, in our DFT code, 4 runs (84 to 252 atoms): 40 to 779 s each on 32 vCPUs (AMD EPYC, AMD EPYC 9755).", "r²SCAN relaxation between two leads, in our DFT code, in which at least one calculation stopped for want of memory: 2,007 s on 32 vCPUs (Intel Xeon).", "r²SCAN relaxation between two leads, in our DFT code, 2 runs (105 to 315 atoms): 160 to 1,242 s each on 32 vCPUs (AMD EPYC, Intel Xeon).", "r²SCAN transmission in our DFT code, 2 runs (161 to 483 atoms): 102 to 1,107 s each on one H100.", "PBEsol transmission in our DFT code (483 atoms): 966 s on one H100.", "LAK transmission in our DFT code, 2 runs (161 to 483 atoms): 118 to 3,042 s each on one H100.", "PBEsol transmission in our DFT code, 2 runs (161 atoms): 869 to 2,851 s each on 32 vCPUs (AMD EPYC).", "r²SCAN transmission in our DFT code (161 atoms): 5,462 s on 32 vCPUs (AMD EPYC 9755).", "LAK transmission in our DFT code (161 atoms): 3,107 s on 32 vCPUs (AMD EPYC)."]}